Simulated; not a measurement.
{"formula": "Rb2NaOBr", "space_group": "P4/mmm", "property": "electric field gradients and quadrupole couplings", "method": {"name": "r²SCAN+rVV10", "program": "dft", "known_error": "In our tests on 74 crystals, 83 quadrupole couplings of various elements lay typically 10% from the measured ones, and within 25% four times in five, though small ones can be far off."}, "notes": ["The gradients are for atoms at rest. Vzz is the tensor's principal value of largest size. A coupling is the size of eQVzz/h, for the isotope's tabulated quadrupole moment Q (Stone, IAEA, INDC(NDS)-0833, 2021).", "The remaining notes are on the crystal's structure and ground state.", "The gap in r²SCAN+rVV10 is typically 20 to 30% too narrow, by our tests."], "values": {"sites": {"Rb": {"Vzz_1e21_V_per_m2": -14.4, "asymmetry": 0.34, "isotope": "87Rb", "quadrupole_coupling_size_MHz": 46.3, "highest_NQR_line_MHz": 23.6}, "Na": {"Vzz_1e21_V_per_m2": -5.86, "asymmetry": 0.0, "isotope": "23Na", "quadrupole_coupling_size_MHz": 14.7, "highest_NQR_line_MHz": 7.36}, "O": {"Vzz_1e21_V_per_m2": 2.89, "asymmetry": 0.0, "isotope": "17O", "quadrupole_coupling_size_MHz": 1.79, "highest_NQR_line_MHz": 0.536}, "Br": {"Vzz_1e21_V_per_m2": -4.01, "asymmetry": 0.0, "Vzz_axis": "along c", "isotope": "79Br", "quadrupole_coupling_size_MHz": 29.9, "highest_NQR_line_MHz": 15.0}}}, "structure": {"cell": {"a": 5.598, "c": 4.406}, "sites": [["Rb", "2e", 0, 0.5, 0.5], ["Na", "1a", 0, 0, 0], ["O", "1b", 0, 0, 0.5], ["Br", "1c", 0.5, 0.5, 0]], "relaxed_in": "r²SCAN+rVV10", "starting_structure": "a calculated one from the Alexandria database"}, "ground_state": {"method": "r²SCAN+rVV10", "program": "dft", "energy_above_hull_meV_per_atom": 61, "magnetic_order": "none"}, "notes_on_the_results": {"notes": ["By Löwdin's projections, Br's p orbital along the axis of Vzz holds 1.93 electrons, and the two across it 1.91 each on average. These counts move charge from anions to cations, so they compare only between sites with like neighbours, and to about 0.03 electron. In our tests an imbalance of under 0.2 electron followed the gradient poorly."]}, "run_times": {"this_property": ["r²SCAN+rVV10 single point with electric field gradients (5 atoms, 300 k-points): 9 s on 4 vCPUs (Intel Xeon).", "r²SCAN+rVV10 single point (5 atoms, 300 k-points): 11 s on 4 vCPUs (Intel Xeon).", "Together these used 80 vCPU-seconds."]}}